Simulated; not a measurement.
{"series": "Loss of NMe2 from Y(NMe2)Z2 as a radical, in the gas", "what_changes": "the ligand Z, which stays", "about": "These values are gathered from the members' own records, and the series may have further members that aren't given here. A pair of members is compared in the methods that have both. The methods disagree on it if two put it in opposite orders, each by more than any stated margin, and it's otherwise too close to tell if one is within that margin. Signs are counted likewise. A percentage is null where the mean size is within the margin. Agreement between methods doesn't show that they're right.", "quantities": [{"quantity": "the reaction's enthalpy at 298 K, in kJ/mol", "methods_and_checks": ["Single points, in Gaussian bases, on PBE0-D3(BJ) structures, with shared vibrational and spin–orbit terms. CCSD(T) is in a triple-zeta basis, with MP2's correction to quadruple zeta. A member may never have been made. The check that follows covers only the members that are marked as within it. On 30 measured transition metals' bond enthalpies (nearly all to F, Cl or methyl, and none of them to Zr or Hf), ωB97M-V is off by a mean of 18 kJ/mol (4.8%), and passes the marks that were set beforehand."], "members": [{"member": "YCp2(NMe2) (Z = Cp)", "note": "The DFT code warned of YCp2 in CCSD(T) (large singles), so that method's value is less sure.", "ωB97M-V": 359.0, "PBE0-D3(BJ)": 337.8, "r²SCAN-D4": 332.7, "ωB97M(2)": 353.9, "CCSD(T)": 362.8}, {"member": "YCl2(NMe2) (Z = Cl)", "ωB97M-V": 369.8, "PBE0-D3(BJ)": 355.7, "r²SCAN-D4": 348.9, "ωB97M(2)": 365.6, "CCSD(T)": 374.0}, {"member": "Y(NMe2)3 (Z = NMe2, dimethylamido)", "ωB97M-V": 347.8, "PBE0-D3(BJ)": 326.7, "r²SCAN-D4": 317.1, "ωB97M(2)": 338.2, "CCSD(T)": 347.4}], "agreement": {"margin": 4.0, "all methods": {"on_each_member's_sign": {"agree": 3, "disagree": 0}, "on_each_pair's_order": {"agree": 3, "disagree": 0}}, "PBE0-D3(BJ) against ωB97M-V": {"on_each_member's_sign": {"agree": 3, "disagree": 0}, "on_each_pair's_order": {"agree": 3, "disagree": 0}, "mean_difference": -18.8, "mean_absolute_difference_as_percent_of_the_mean_size": 5.2, "mean_absolute_difference_in_changes_between_members_as_percent_of_their_mean_size": 32.3}, "r²SCAN-D4 against ωB97M-V": {"on_each_member's_sign": {"agree": 3, "disagree": 0}, "on_each_pair's_order": {"agree": 3, "disagree": 0}, "mean_difference": -26.0, "mean_absolute_difference_as_percent_of_the_mean_size": 7.2, "mean_absolute_difference_in_changes_between_members_as_percent_of_their_mean_size": 44.5}, "ωB97M(2) against ωB97M-V": {"on_each_member's_sign": {"agree": 3, "disagree": 0}, "on_each_pair's_order": {"agree": 3, "disagree": 0}, "mean_difference": -6.3, "mean_absolute_difference_as_percent_of_the_mean_size": 1.8, "mean_absolute_difference_in_changes_between_members_as_percent_of_their_mean_size": 24.5}, "CCSD(T) against ωB97M-V": {"on_each_member's_sign": {"agree": 3, "disagree": 0}, "on_each_pair's_order": {"agree": 3, "disagree": 0}, "mean_difference": 2.53, "mean_absolute_difference_as_percent_of_the_mean_size": 0.8, "mean_absolute_difference_in_changes_between_members_as_percent_of_their_mean_size": 20.9}}}, {"quantity": "the length of the bond that breaks, in Å", "methods_and_checks": ["Relaxed in PBE0-D3(BJ), in the DFT code. On 33 measured gas-phase bond lengths, PBE0-D3(BJ) is off by a mean of 0.009 Å (0.5%), and passes the marks that were set beforehand."], "members": [{"member": "YCp2(NMe2) (Z = Cp)", "PBE0-D3(BJ)": 2.178}, {"member": "YCl2(NMe2) (Z = Cl)", "PBE0-D3(BJ)": 2.09}, {"member": "Y(NMe2)3 (Z = NMe2, dimethylamido)", "PBE0-D3(BJ)": 2.154}]}]}